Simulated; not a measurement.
{"formula": "BiGaCrO6", "space_group": "P4_2nm", "property": "magnetic ground state among collinear orders", "method": {"name": "r²SCAN", "program": "dft", "known_error": "On insulators without a U in our tests, it told rightly whether a magnet has a net moment or is an antiferromagnet in 124 of 135, missed measured ordered moments by 0.4 μB on average, and gave an order to 9 of 22 that really have none. Its competing phases and elements may have used any of our builds. Put on one zero, their energies agreed within 0.13 meV per atom in nine of ten, but about one magnetic run in fifty ended in another state."}, "notes": ["The moments are spins alone, and a site's is that within a sphere whose radius is about 0.4 of its atom's shortest bond.", "A label such as O1 counts that element's sites, in the structure's order.", "The values with spin–orbit coupling rest on a further run, with no atom moved and the spins started along c. All the others leave it out."], "caution": "Some of these results are doubtful; see the notes after them.", "structure": {"cell": {"a": 4.605, "c": 9.289}, "sites": [["Bi", "2a", 0, 0, 0], ["Ga", "2a", 0, 0, 0.3336], ["Cr", "2a", 0, 0, 0.668], ["O", "4c", 0.1806, 0.1806, 0.5037], ["O", "4c", 0.1982, 0.1982, 0.8202], ["O", "4c", 0.209, 0.209, 0.1752]], "relaxed_in": "r²SCAN", "starting_structure": "a calculated one from the Alexandria database"}, "values": {"magnetic_order": "antiferromagnetic", "kind_of_order_is_decided_in_this_method": true, "net_moment_μB_per_formula_unit": 0.0, "site_moments_μB": {"Cr": [1.66, -1.66], "O1": [0.03, -0.03], "O3": [0.05, -0.05]}, "with_spin_orbit": {"sizes_of_spin_moments_μB": {"Cr": 1.66}}, "without_it_on_the_same_k_points": {"sizes_of_spin_moments_μB": {"Cr": 1.66}}, "list_of_orders": [{"order": "the ground state's order (spins opposed in all of the Cr–Cr pairs at 4.61 Å and half at 5.67 Å)", "energy_meV_per_magnetic_atom": -12.5}, {"order": "spins opposed in half of the Cr–Cr pairs at 4.61 Å and half at 5.67 Å", "energy_meV_per_magnetic_atom": -10.0}, {"order": "spins opposed in none of the Cr–Cr pairs at 4.61 Å and all at 5.67 Å", "energy_meV_per_magnetic_atom": -7.2}, {"order": "spins opposed in none of the Cr–Cr pairs at 4.61 Å and half at 5.67 Å", "energy_meV_per_magnetic_atom": -4.2}, {"order": "parallel spins", "energy_meV_per_magnetic_atom": 0}]}, "ground_state": {"method": "r²SCAN", "program": "dft", "energy_above_hull_meV_per_atom": 157}, "notes_on_the_results": {"notes": ["By their coarse meshes of k-points, the list's energies can be several meV off.", "Spins are opposed in all of the Cr–Cr pairs at 4.60 Å and in half at 5.67 Å. The spins form (111) layers 1.5 Å apart, two up and two down.", "This is the lowest state found from 13 collinear starts. The list's distances and energies, per Cr, are from rougher runs with fewer k-points, on the structure relaxed from parallel spins. With the two compared states relaxed and with the full k-points, this state lies 12.8 meV per Cr below parallel spins. The list leaves out further states, from −6.7 up.", "The ground state's band edges weren't searched for again with spin–orbit coupling, so its gap with that may be too wide.", "Without a U, the gap in r²SCAN of a compound with moments on an open d shell can be several times too narrow."]}}